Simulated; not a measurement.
{"formula": "MgO", "space_group": "P6_3mc", "property": "effective masses", "method": {"name": "r²SCAN without spin–orbit coupling or phonons, as the bare bands' conductivity masses, averaged over each edge's carriers at 300 K", "program": "The DFT code and BoltzTraP2 26.3.1", "known_error": "In our tests against HSE06 with spin–orbit coupling, r²SCAN's mean masses were 8% off for the electrons of 12 semiconductors and 13% off for the holes of nine, which were mostly too light."}, "notes": ["A carrier's mass is the harmonic mean over directions.", "The distance to the next band is the least at one k-point, among the states within 0.1 eV of the edge.", "The remaining notes are on the crystal's structure and ground state.", "The gap in r²SCAN is typically 20 to 30% too narrow, by our tests."], "values": {"electron_mass_mₑ": 0.37, "electron_density_of_states_mass_mₑ": 0.37, "effective_density_of_conduction_states_at_300_K_per_cm3": 5.6e+18, "conduction_bottom_at": "Γ", "distance_to_the_next_conduction_band_eV": 5.0, "hole_mass_mₑ": 1.7, "hole_masses_by_direction_mₑ": {"in the ab plane": 6.0, "along c": 0.69}, "hole_density_of_states_mass_mₑ": 2.8, "effective_density_of_valence_states_at_300_K_per_cm3": 1.2e+20, "valence_top_at": "Γ", "distance_to_the_next_valence_band_eV": 0.28}, "structure": {"cell": {"a": 3.289, "c": 5.031}, "sites": [["Mg", "2b", "1/3", "2/3", 0], ["O", "2b", "1/3", "2/3", 0.3951]], "relaxed_in": "r²SCAN", "starting_structure": "a calculated one from the Open Quantum Materials Database"}, "ground_state": {"method": "r²SCAN", "program": "dft", "energy_above_hull_meV_per_atom": 114, "magnetic_order": "none"}, "notes_on_the_results": {"notes": ["The remaining notes are on the crystal's structure and ground state.", "The crystal lies 114 meV per atom above another structure of this formula, a measured one (COD 9006768) in space group Fm-3m."]}, "run_times": {"this_property": ["r²SCAN single point with band energies, 5 runs (4 atoms, 245 k-points): from 6 s (bands at 105 k-points) to 8 s (bands at 320 k-points) on 4 vCPUs, summing to 36 s.", "BoltzTraP2, band interpolation and Boltzmann transport (4 atoms, 4 bands, 305 irreducible k-points): 11 s on 4 vCPUs (AMD EPYC).", "Together these used 3.1 vCPU-minutes."]}}